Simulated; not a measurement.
{"formula": "Cs2AuICl6", "space_group": "I4/mmm", "property": "electric field gradients and quadrupole couplings", "method": {"name": "r²SCAN+rVV10", "program": "dft", "known_error": "These runs use's own PAW data, which differ from the ground state's."}, "notes": ["The gradients are for atoms at rest. Vzz is the tensor's principal value of largest size. A coupling is the size of eQVzz/h, for the isotope's tabulated quadrupole moment Q (Stone, IAEA, INDC(NDS)-0833, 2021). A site's number counts its element's sites in the structure's order.", "Spin–orbit coupling is left out, which can move the gradients at and beside Au and I. In our tests it moved some heavy elements' by next to nothing, and Bi's in Bi₂Se₃ by over half.", "The remaining notes are on the crystal's structure and ground state.", "The ground state's two gaps alone don't show whether spin–orbit coupling has inverted the bands.", "With spin–orbit coupling a gap in r²SCAN+rVV10 is usually too narrow, unless the bands are inverted, so it needn't be nearer the real one than the gap without."], "caution": "The crystal's structure or ground state is in some doubt; see the notes after the results.", "values": {"sites": {"Cs": {"Vzz_1e21_V_per_m2": 0.59, "asymmetry": 0.0, "isotope": "133Cs", "quadrupole_coupling_size_MHz": 0.049, "highest_NQR_line_MHz": 0.01}, "Au": {"Vzz_1e21_V_per_m2": -29.3, "asymmetry": 0.0, "Vzz_axis": "along c (towards a neighbouring Cl)", "isotope": "197Au", "quadrupole_coupling_size_MHz": 387, "highest_NQR_line_MHz": 194}, "I": {"Vzz_1e21_V_per_m2": -150, "asymmetry": 0.0, "isotope": "127I", "quadrupole_coupling_size_MHz": 2499, "highest_NQR_line_MHz": 750}, "Cl1": {"Vzz_1e21_V_per_m2": 17.5, "asymmetry": 0.0, "isotope": "35Cl", "quadrupole_coupling_size_MHz": 34.7, "highest_NQR_line_MHz": 17.3}, "Cl2": {"Vzz_1e21_V_per_m2": 23.6, "asymmetry": 0.07, "isotope": "35Cl", "quadrupole_coupling_size_MHz": 46.6, "highest_NQR_line_MHz": 23.3}}}, "structure": {"cell": {"a": 7.567, "c": 11.327}, "sites": [["Cs", "4d", 0, 0.5, 0.25], ["Au", "2a", 0, 0, 0], ["I", "2b", 0, 0, 0.5], ["Cl", "4e", 0, 0, 0.2052], ["Cl", "8h", 0.2578, 0.2578, 0]], "relaxed_in": "r²SCAN+rVV10", "starting_structure": "a calculated one from the Alexandria database"}, "ground_state": {"method": "r²SCAN+rVV10", "program": "dft", "energy_above_hull_meV_per_atom": 72, "magnetic_order": "none"}, "notes_on_the_results": {"notes": ["By Löwdin's projections in the DFT code, Au's d orbitals hold 9.54 electrons, and dxy + dx²−y² − (dxz + dyz)/2 − dz² is +0.22, with z along the axis of Vzz. These counts move charge from anions to cations, so they compare only between sites with like neighbours, and to about 0.03 electron. A positive imbalance makes Vzz more positive, but uneven p orbitals, which aren't counted, often outweigh it.", "The gradient at Au is less sure than the known error says. Those of linear gold(I) were 11 to 38% too small, and those of square-planar gold(III) up to 1.9 mm/s off, most of all where the measured one is near zero.", "The remaining notes are on the crystal's structure and ground state.", "In r²SCAN+rVV10, a gap as narrow as this crystal's is often half the real one, or less."]}, "run_times": {"this_property": ["r²SCAN+rVV10 single point with electric field gradients (10 atoms, 5×5×5 k-mesh): 25 s on 4 vCPUs (Intel Xeon).", "r²SCAN+rVV10 single point (10 atoms, 5×5×5 k-mesh): 30 s on 4 vCPUs (Intel Xeon).", "Together these used 3.7 vCPU-minutes."]}}